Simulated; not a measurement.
{"formula": "Na3Ca2RhO6", "space_group": "C2/m", "property": "effective masses", "method": {"name": "r²SCAN without spin–orbit coupling or phonons, as the bare bands' conductivity masses, averaged over each edge's carriers at 300 K", "program": "The DFT code and BoltzTraP2 26.3.1"}, "notes": ["A carrier's mass is the harmonic mean over directions.", "The distance to the next band is the least at one k-point, among the states within 0.1 eV of the edge.", "The moments are held in their order, which a real crystal may have lost at 300 K. Another order, even of nearly the same energy, can halve or double a heavy mass.", "Values are capped at 50 mₑ. A heavier mass is only rough, and the interpolation's noise can make it far too light.", "The remaining notes are on the crystal's structure and ground state.", "r²SCAN can choose the wrong magnetic order, or give one to a crystal that really has none."], "caution": "Some of these results are doubtful; see the notes after them.", "structure": {"cell": {"a": 5.652, "b": 9.797, "c": 5.721, "beta": 109.16}, "sites": [["Na", "2a", 0, 0, 0], ["Na", "4g", 0, 0.337, 0], ["Ca", "4h", 0, 0.1694, 0.5], ["Rh", "2d", 0, 0.5, 0.5], ["O", "4i", 0.2849, 0, 0.7027], ["O", "8j", 0.2214, 0.3525, 0.7185]], "relaxed_in": "r²SCAN", "starting_structure": "a calculated one from the Alexandria database"}, "values": {"electron_mass_mₑ": 13, "electron_masses_by_direction_mₑ": {"along a": 4.6, "along b": "over 50", "normal to the ab plane": "over 50"}, "electron_density_of_states_mass_mₑ": 18, "effective_density_of_conduction_states_at_300_K_per_cm3": 2e+21, "distance_to_the_next_conduction_band_of_its_spin_eV": 0.0, "hole_mass_mₑ": 12, "hole_masses_by_direction_mₑ": {"along b": 7.1, "at 7° from a": 12, "at 7° from the normal to the ab plane": "over 50"}, "hole_density_of_states_mass_mₑ": 18, "effective_density_of_valence_states_at_300_K_per_cm3": 1.9e+21, "distance_to_the_next_valence_band_of_its_spin_eV": 0.3}, "ground_state": {"method": "r²SCAN", "program": "dft", "energy_above_hull_meV_per_atom": 16, "magnetic_order": "antiferromagnetic"}, "notes_on_the_results": {"notes": ["Electrons: 4.56 mₑ along a, 86 along b and 350 normal to the ab plane, with a harmonic mean of 12.8. Their density-of-states mass, with all bands and valleys, is 18.4 mₑ. At the edge's own wavevector, the next band of its spin lies 0.11 eV higher. Among the states within 0.1 eV of the edge, that vertical distance falls to zero.", "Holes: 7.07 mₑ along b, 11.5 at 7° from a and 69 at 7° from the normal to the ab plane, with a harmonic mean of 12.3. Their density-of-states mass, with all bands and valleys, is 18.1 mₑ. At the edge's own wavevector, the next band of its spin lies 0.47 eV lower. Among the states within 0.1 eV of the edge, that vertical distance falls to about 0.30 eV.", "HSE06 puts a band edge in another valley, so the masses may differ from these.", "The gap of these bands, 0.39 eV, is well under HSE06's, 1.76, but HSE06 can overstate the gaps of such compounds, so either may be the nearer.", "The real crystal may be a metal, without these band edges.", "The magnetic cell is twice as large as the crystal's primitive cell. That folds the bands, so the next band can be the same one, brought from another wavevector.", "The remaining notes are on the crystal's structure and ground state.", "Without a U, the gap in r²SCAN of a compound with moments on an open d shell can be several times too narrow.", "The ground state leaves out spin–orbit coupling, which is strong on Rh, and can change or remove the moments, and with them the order and any gap."], "on_the_method": {"known_error": "We have no test on magnets or on bands as narrow as its electrons' and holes', whose masses depend strongly on the functional, and whose real carriers often hop as small polarons."}}, "run_times": {"this_property": ["r²SCAN single point with band energies, 5 runs (24 atoms, 147 k-points, spin-polarised): from 16 s (bands at 2 k-points) to 84 s (bands at 320 k-points) on 16 vCPUs, summing to 4.3 min.", "BoltzTraP2, band interpolation and Boltzmann transport (24 atoms, 8 bands, 230 irreducible k-points): 5 s on 4 vCPUs (AMD EPYC).", "Together these used 69 vCPU-minutes."]}}